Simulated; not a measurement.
{"formula": "Ca3In2P4", "space_group": "C2/c", "property": "band gap under pressure", "method": {"name": "r²SCAN, from cells of slightly less and more volume with the shape and atoms relaxed, at 0 K", "program": "dft", "known_error": "In our tests of r²SCAN on nine mostly stiff crystals without moments, the gap's dE/d ln V was on average 1.0 eV from the measured one and its dE/dP 7 meV per GPa, though a soft crystal's error per GPa can be many times that."}, "notes": ["The remaining notes are on the crystal's structure and ground state.", "The gap in r²SCAN is typically 20 to 30% too narrow, by our tests."], "caution": "Some of these results are doubtful; see the notes after them.", "structure": {"cell": {"a": 12.874, "b": 10.026, "c": 7.003, "beta": 90.99}, "sites": [["Ca", "4e", 0, 0.0962, 0.25], ["Ca", "8f", 0.1222, 0.3769, 0.0237], ["In", "8f", 0.1952, 0.1245, 0.5985], ["P", "8f", 0.1073, 0.3346, 0.4515], ["P", "8f", 0.1455, 0.0976, 0.9455]], "relaxed_in": "r²SCAN", "starting_structure": "a guess, made by putting other elements into another crystal's structure, and relaxing or resizing it with learned potentials"}, "values": {"gap_slope_with_pressure_meV_per_GPa": null, "gap_slope_with_log_volume_eV": null, "least_direct_gap_slope_with_log_volume_eV": null, "hydrostatic_bulk_modulus_GPa": 39.2}, "ground_state": {"method": "r²SCAN", "program": "dft", "energy_above_hull_meV_per_atom": 44, "band_gap_eV": 1.53, "magnetic_order": "none"}, "notes_on_the_results": {"notes": ["With 2% less and more volume (steps of 0.02 in ln V), and the shape and atoms relaxed, the pressure changes by +0.74 and −0.83 GPa, which is a bulk modulus of 39.2 GPa. Each 1% of volume changes a by 0.18%, b by −0.05% and c by 0.87%, and the angles too.", "The r²SCAN gap changes by −8 meV when squeezed and by −1 meV when stretched. Those make no single slope. The squeezed side alone gives a dE/d ln V of 0.38 eV and the stretched side −0.04, and neither counts as a result.", "The least direct gap changes by −70 meV when squeezed and by +28 meV when stretched. Those make no single slope. The squeezed side alone gives a dE/d ln V of 3.52 eV and the stretched side 1.39, and neither counts as a result.", "The remaining notes are on the crystal's structure and ground state.", "The crystal lies 44 meV per atom above another structure of this formula, one built by analogy with a form of Ca₃In₂As₄, in space group Pnnm."]}, "run_times": {"this_property": ["r²SCAN relaxation in a fixed cell, 9 runs (18 atoms, 90 k-points): from 18 s (4 steps) to 26 s (5 steps) on 16 vCPUs, summing to 3.3 min.", "r²SCAN single point with band energies, 3 runs (18 atoms, 24 k-points): from 9 s to 11 s (both of those: bands at 37 k-points) on 16 vCPUs, summing to 30 s.", "Together these used 60 vCPU-minutes."]}}